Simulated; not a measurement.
{"formula": "LaFeGe2", "space_group": "P-1", "property": "orbital make-up of the electronic states", "method": {"name": "r²SCAN, with Löwdin's projections of the states", "program": "our DFT code", "known_error": "In our tests on 61 crystals, our DFT code and VASP agreed within 0.05 eV on a centre and 1 point on a share nine times in ten, but another choice of orbitals often changes a share by 10 to 60% of itself, and typically moves a centre by 0.1 eV, or by 0.3 for an early metal's d and 0.7 for a metal's p."}, "notes": ["Our DFT code projects the states on free atoms' orbitals, made orthogonal by Löwdin's method, and our own script averages over energy, so counts and shares are approximate.", "A shell's centre is the mean energy of the middle 80% of its filled states, over all its element's atoms, and its marks are the means around their 10% and 90% points. Its count includes its share of the bonds, so a formally empty shell has one too.", "Energies are from the Fermi level, and states are counted down to −12 eV, or −17 for La 5d, Ge 4s and Ge 4p. A shell may have gaps between its marks, so its centre is a mean and needn't be a level. Weight in a distant band can pull a mark far out, and the centre too.", "Densities of states are of both spins, and are converged to about 5%, except beside narrow peaks and in dips. Those at the Fermi level are averaged over about 0.1 eV, so beside a steep edge they take in its tail.", "The rest of the states lies in shells that aren't named, such as most elements' outer s, or in no orbital, as between the atoms. Most metals' empty p shells aren't projected on, so their neighbours' counts and shares take in part of that weight.", "The d shell of La is wide enough to take in part of the neighbours' states, so its weight in the filled states and at the Fermi level can be too high.", "The f shell of La is empty in the free atom, so its count is mixed in from other states, and its weight in the filled states and at the Fermi level depends much on the projection.", "The remaining notes are on the crystal's structure and ground state.", "r²SCAN puts the magnetic metals Cr, Fe and Co too low in energy beside many of their compounds, so one that has been made can seem unstable, most of all where that element is among its competing phases.", "r²SCAN can give a metal moments that are too large, or that the real one lacks, and can choose the wrong order."], "caution": "The crystal's structure or ground state is in some doubt; see the notes after the results.", "structure": {"cell": {"a": 4.325, "b": 4.47, "c": 8.644, "alpha": 104.26, "beta": 90.07, "gamma": 90.22}, "sites": [["La", "2i", 0.2481, 0.1146, 0.2102], ["Fe", "2i", 0.223, 0.361, 0.6245], ["Ge", "2i", 0.2462, 0.4506, 0.9091], ["Ge", "2i", 0.27, 0.786, 0.5003]], "relaxed_in": "r²SCAN", "starting_structure": "a guess, made by putting other elements into another crystal's structure, and relaxing or resizing it with learned potentials"}, "values": {"filled_shells": {"La 5d": {"electrons_per_atom": 2.2, "centre_eV": -2.6, "lower_mark_eV": -8.3, "upper_mark_eV": -0.5}, "La 4f": {"electrons_per_atom": 0.2, "centre_eV": -1.67, "lower_mark_eV": -5.4, "upper_mark_eV": -0.3}, "Fe 3d": {"electrons_per_atom": 6.8, "centre_eV": -2.48, "lower_mark_eV": -4.1, "upper_mark_eV": -0.6}, "Ge 4s": {"electrons_per_atom": 1.4, "centre_eV": -8.81, "lower_mark_eV": -10.5, "upper_mark_eV": -4.7}, "Ge 4p": {"electrons_per_atom": 2.9, "centre_eV": -2.96, "lower_mark_eV": -6.4, "upper_mark_eV": -1.0}}, "states_at_the_fermi_level_per_eV_per_atom": 0.41, "mean_states_per_eV_per_atom_in_ranges_from_the_fermi_level": {"−1.5 to 0 eV": 0.65, "−0.3 to 0 eV": 0.43, "0 to 0.3 eV": 0.48, "0 to 1.5 eV": 0.6}, "shares_at_the_fermi_level_percent": {"Fe 3d": 45, "La 5d": 22, "Ge 4p": 20, "La 4f": 4, "Ge 4s": 3, "the rest": 5}, "states_at_the_fermi_level_per_eV_per_atom_of_its_element": {"La 5d": 0.36, "La 4f": 0.069, "Fe 3d": 0.74, "Ge 4s": 0.028, "Ge 4p": 0.16}}, "ground_state": {"method": "r²SCAN", "program": "our DFT code", "energy_above_hull_meV_per_atom": 45, "magnetic_order": "antiferromagnetic"}, "notes_on_the_results": {"notes": ["Within 1.5 eV of the Fermi level the density of states, per eV and atom and averaged over about 0.1 eV, is highest (1.08) at the lower end of that range. Within 1.5 eV of the Fermi level it is lowest (0.41) at −0.05 eV.", "The remaining notes are on the crystal's structure and ground state.", "The crystal's relaxation began in space group Cmcm with 8 atoms in the primitive cell, and didn't keep that symmetry.", "Against the structure on which the magnetic orders were first compared, the lowest one's relaxation strains the crystal by up to 2.1% and shifts atoms by up to 0.25 Å."]}, "run_times": {"this_property": ["Our DFT code, r²SCAN single point with density of states (16 atoms, 180 k-points, 968-point k-mesh for the density of states, spin-polarised): 2.4 min on 16 vCPUs (AMD EPYC)."]}}